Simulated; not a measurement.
{"formula": "NaZnPO4", "space_group": "P2_1/c", "property": "electronic permittivity and Born charges", "method": {"name": "HSE06 perturbation theory, with the ions held, on the structure from r²SCAN", "program": "dft", "known_error": "In our tests of HSE06 on 19 crystals without moments, the electronic permittivity was typically 2% from the measured one, and at worst 35% too low."}, "notes": ["The indices and the reflectance, at normal incidence, hold well below the gap and above the vibrations, and the polarisability is by Clausius and Mossotti's relation. A single permittivity is a mean over directions, and the single index and the reflectance follow from the mean electronic permittivity. The principal indices are listed lowest first, and the birefringence is their spread.", "Tensors have x along a and y in the plane of a and b, and a Born tensor is that of the atom at its site's listed position, with a row for each direction of the field. An element's sites are numbered in the structure's order.", "The structure's stability wasn't tested in HSE06.", "The remaining notes are on the crystal's structure and ground state.", "The gap in r²SCAN is typically 20 to 30% too narrow, by our tests."], "structure": {"cell": {"a": 5.201, "b": 9.957, "c": 8.991, "beta": 124.95}, "sites": [["Na", "4e", 0.2007, 0.1164, 0.4841], ["Zn", "4e", 0.3019, 0.6699, 0.5068], ["P", "4e", 0.4202, 0.0983, 0.2195], ["O", "4e", 0.1126, 0.1265, 0.202], ["O", "4e", 0.3055, 0.6441, 0.087], ["O", "4e", 0.4164, 0.1745, 0.0701], ["O", "4e", 0.4724, 0.553, 0.714]], "relaxed_in": "r²SCAN", "starting_structure": "a calculated one from the Materials Project"}, "values": {"electronic_permittivity": 2.33, "refractive_index": 1.53, "principal_refractive_indices": [1.522, 1.529, 1.53], "birefringence": 0.008, "reflectance_below_the_gap": 0.043, "electronic_polarisability_Å3_per_formula_unit": 7.0, "electronic_permittivity_tensor": [[2.34, 0, 0], [0, 2.34, 0], [0, 0, 2.32]], "born_charges_e": [{"site": "Na", "mean": 1.09, "tensor": [[1.06, 0.01, -0.02], [0.01, 1.07, -0.06], [0.02, -0.06, 1.13]]}, {"site": "Zn", "mean": 2.09, "tensor": [[2.13, 0.11, 0.12], [-0.03, 2.11, -0.08], [-0.14, 0.25, 2.01]]}, {"site": "P", "mean": 3.28, "tensor": [[3.32, 0.1, -0.34], [-0.08, 3.29, 0.34], [0.26, 0.11, 3.21]]}, {"site": "O1", "mean": -1.61, "tensor": [[-2.39, 0.24, -0.32], [0.23, -1.05, 0], [-0.42, 0.11, -1.4]]}, {"site": "O2", "mean": -1.66, "tensor": [[-1.23, 0.03, -0.19], [0.03, -1.7, 0.61], [-0.3, 0.53, -2.05]]}, {"site": "O3", "mean": -1.58, "tensor": [[-1.85, -0.33, 0.68], [-0.2, -1.33, 0.27], [0.55, 0.39, -1.57]]}, {"site": "O4", "mean": -1.59, "tensor": [[-1.03, -0.2, 0.07], [-0.24, -2.41, 0.36], [0.03, 0.29, -1.34]]}]}, "ground_state": {"method": "r²SCAN", "program": "dft", "energy_above_hull_meV_per_atom": 0, "magnetic_order": "none"}, "run_times": {"this_property": ["HSE06 single point (28 atoms, 8 k-points): 11 s on 16 vCPUs (AMD EPYC).", "HSE06 DFPT permittivity and Born charges with their ground state (28 atoms, 8 k-points, further k-points of its own for the field's response): 69 s on 16 vCPUs (AMD EPYC).", "Together these used 21 vCPU-minutes."]}}